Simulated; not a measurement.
{"formula": "NaPbScCl6", "space_group": "P-31c", "property": "refractive index and optical absorption", "method": {"name": "r²SCAN+rVV10 by independent particles, moved to HSE06's gap, without excitons, local fields, phonons or spin–orbit coupling", "program": "dft", "known_error": "In our tests on 54 crystals with direct gaps over 1.2 eV, it missed the refractive index measured below the gap by 3% on average, while Abbe numbers were about a quarter too high, and absorption near the edge was often only half the measured."}, "notes": ["If p, d or f levels of Pb form a band edge, spin–orbit coupling mixes them, which can brighten a weak or forbidden transition, though not one that parity forbids, and can shrink the spread between polarisations.", "The onsets share the error of HSE06's gap. In our tests on ten halides of Tl or Pb, HSE06 without spin–orbit coupling missed the measured gap by 0.3 eV on average, either way.", "In our tests on five halides of Tl or Pb, HSE06's gap with the coupling was 0.4 to 1.0 eV narrower than the measured one.", "Coordinates of k are in the reciprocal axes of the conventional cell.", "The remaining notes are on the crystal's structure and ground state.", "The gap of a halide in r²SCAN+rVV10 is typically 25 to 35% too narrow, by our tests."], "caution": "Some of these results are doubtful; see the notes after them.", "values": {"refractive_index_at_long_wavelengths": 1.85, "electronic_permittivity": 3.42, "refractive_index_at_589_nm": 1.9, "refractive_index_at_589_nm_by_polarisation": {"across c": 1.92, "along c": 1.84}, "birefringence_at_long_wavelengths": 0.068, "birefringence_at_589_nm": 0.077, "abbe_number": 27, "onset_of_direct_absorption_at_1_per_μm_eV": 5.02, "onset_above_band_gap_eV": 0.04, "onset_of_direct_absorption_at_10_per_μm_eV": 5.03, "direct_absorption_at_589_nm_per_μm": 0, "efficiency_of_an_ideal_solar_cell_0.5_μm_thick_by_direct_absorption_percent": 0.0}, "structure": {"cell": {"a": 6.918, "c": 11.59}, "sites": [["Na", "2b", 0, 0, 0], ["Pb", "2c", "1/3", "2/3", 0.25], ["Sc", "2d", "2/3", "1/3", 0.25], ["Cl", "12i", 0.0429, 0.3679, 0.6259]], "relaxed_in": "r²SCAN+rVV10", "starting_structure": "a calculated one from the Alexandria database"}, "ground_state": {"method": "r²SCAN+rVV10", "program": "dft", "energy_above_hull_meV_per_atom": 25, "magnetic_order": "none"}, "notes_on_the_results": {"notes": ["Every transition is moved up by 1.00 eV, which makes the least direct gap 5.02 eV, as in HSE06. The band gap in HSE06 is 4.98 eV, and without phonons nothing is absorbed between the two.", "The transition across r²SCAN+rVV10's least direct gap, at a point near k = (0.29, −0.15, 0.13), is weak: its Kane energy 2|p|²/m is 0.67 eV, as a mean over polarisations (1.0 across c and 0.00 along c). That is summed over the 2 transitions within about 0.03 eV of the lowest. The first transition at that point whose mean Kane energy is 1 eV or more lies 1.39 eV higher. But absorption is strong just above that gap, so the transition across the least direct gap doesn't describe the edge.", "Some polarisation reaches 1 per μm at 5.02 eV, and at 5.14 eV all of them do, a spread of 0.12 eV. By axis, it is first reached at 5.02 eV across c and 5.14 eV along c.", "Up to 12 eV, the mean ε₂, smoothed by 0.1 eV, has peaks of 3.2 at 5.2 eV, 1.5 at 5.6 eV, 6.2 at 6.8 eV and 6.3 at 7.8 eV.", "Spin–orbit coupling, which is left out, narrows the least direct gap by 0.32 eV, and may move the onsets by as much."]}, "run_times": {"this_property": ["HSE06 single point with band energies (18 atoms, 12 k-points, bands at 4 k-points): 39 s on 16 vCPUs (Intel Xeon).", "r²SCAN+rVV10 single point with independent-particle optics (18 atoms, 48 k-points, 173 bands, k·p interpolation between the k-points): 96 s on 4 vCPUs (Intel Xeon).", "r²SCAN+rVV10 single point with independent-particle optics (18 atoms, 48 k-points, 1 k-point for the optics, 53 empty bands): 35 s on 4 vCPUs (Intel Xeon).", "Together these used 19 vCPU-minutes."]}}